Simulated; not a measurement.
{"formula": "BaCrO4", "space_group": "Pnma", "property": "the elastic constants, and the bulk, shear and Young's moduli", "method": {"name": "small strains, starting from the crystal as relaxed in SCAN", "program": "VASP 6.6.1", "run_in": "SCAN", "as_run": ["VASP strained the relaxed crystal, in SCAN."], "by_quantity": ["elastic constant C₁₁, elastic constant C₁₂, elastic constant C₁₃, elastic constant C₃₃, elastic constant C₄₄, elastic constant C₆₆: SCAN; from a calculation that gave no moduli"], "in_general": "The cell is strained slightly along each independent direction, its atoms are relaxed, and the elastic constants are read from the stresses, in the ground state's own method and magnetic order. The moduli are Hill's means for a dense polycrystal at 0 K. They say how a perfect crystal gives at first, and nothing of when it yields or breaks. Our DFT code, VASP or ABINIT gives the forces and stresses, and our own scripts fit the constants to them. Outside our DFT code they also relax the atoms, and they correct VASP's stress for its cutoff."}, "notes": ["VASP strained the relaxed crystal, in SCAN."], "caution": "Some of these results are doubtful; see the notes after them.", "values": {"bulk_modulus_in_GPa": null, "shear_modulus_in_GPa": null, "Young's_modulus_in_GPa": null}, "structure": {"cell": {"a": 9.086, "b": 5.511, "c": 7.32}, "sites": [["Ba", "4c", 0.1838, 0.25, 0.1555], ["Cr", "4c", 0.0573, 0.25, 0.6946], ["O", "4c", 0.1805, 0.25, 0.5327], ["O", "4c", 0.3893, 0.25, 0.8829], ["O", "8d", 0.0817, 0.0085, 0.8227]], "relaxed_in": "SCAN", "starting_structure": "a calculated one from the Materials Project"}, "notes_on_the_results": {"notes": ["Elastic constants in GPa (atoms relaxed under strains of about 1%, x along a and y in the plane of a and b): C₁₁ = 96.8, C₁₂ = 49.3, C₁₃ = 42.3, C₂₂ = 77.1, C₂₃ = 27.7, C₃₃ = 111, C₄₄ = 0.1, C₅₅ = 30.2, C₆₆ = 19.7.", "Hill's mean would give a bulk modulus of 57.3 GPa and a shear modulus of 10.9 GPa. Those may be far off, and don't count as results, since the strain ε₄ costs too little to tell whether the crystal is mechanically stable."]}, "run_times": {"this_calculation": ["The learned potential PET-OMat, finite-difference Hessian to precondition DFT's relaxation, 7 runs (24 atoms): 9 to 12 s each on 4 vCPUs (Intel Xeon), summing to 76 s.", "VASP, SCAN relaxation in a fixed cell for the elastic constants, 7 runs (24 atoms, 48 k-points): from 17 min (5 steps) to 36 min (9 steps) on 16 vCPUs, summing to 3.0 h.", "Together these used 48 vCPU-hours."]}}